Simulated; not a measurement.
{"fragment": "SiH2CH3", "formula": "SiCH5", "covered_by": "CH2CHCH2*, 3 in the cell, or 2.9 a nm²", "face": "δ-Ni₂Si(100)", "about": "Part of a network of reactions for the thermal atomic layer deposition of Ni2Si on itself. The slab was cut from the crystal at rev-vdW-DF2's lattice (a = 5.016, b = 3.715, c = 7.040 Å), and is 6.9 Å thick, with its lowest 44% of atoms held and Ni outermost. In rev-vdW-DF2 it had the lowest surface energy, by only 1 to 3%, of 57 endings of 9 low-index faces that aren't polar, each in its smallest cell, at chemical potentials midway between those of the film's equilibria with its two neighbouring solids. In rev-vdW-DF2's tests of this slab with Cl, CO and an adatom, a finer k-mesh than the energies' moved an energy of adsorption by up to 0.007 eV (0.5%), a wider cell (where the site was the same) by 0.009 eV (0.7%), and more held layers by 0.07 eV (5.0%), where the percentages are of those energies' mean size. The film is taken to be this form of the crystal, though it may grow in another, or be amorphous.", "method": "Plane-wave PAW DFT in our DFT code. rev-vdW-DF2 made the structures and vibrations, from starts that learned potentials proposed, and r²SCAN+rVV10, optB88-vdW and RPBE are single points on those structures. optB88-vdW is close kin to rev-vdW-DF2, so their agreement shows little. RPBE has no dispersion, so it binds large fragments too weakly, to the slab and to each other. A star marks what is adsorbed. Energies are electronic, with no zero-point energy unless they say so. PET-MAD ran with D3 dispersion. The slab is Ni48Si24, with its lowest 32 atoms held, in a cell of 1.05 nm² by 25 Å, with a dipole correction. Its k-mesh is 2×2 shifted for structures and 3×3 for energies, which are extrapolated from a Gaussian smearing of 0.2 eV. Each energy had a search for lower electronic states. rev-vdW-DF2's also tested for a magnet, and the other methods have spin only where it found one. In a bond or a structure the slab's atoms are marked (s) and the layer's (l), and z is from the slab's highest atom under the layer alone. Atoms count as bonded within 1.22 times the sum of their covalent radii plus 0.1 Å, and hollows of different stacking aren't told apart. Wavenumbers are with the slab held still, so by the reduced mass the stretch of a bond to one of its atoms is too low, by up to about half where that atom is much the lighter. The layer is held still too, so the stretch of a heavy atom's bond to one of its light atoms can be several times too low. The layer's copies are spectators, and whatever the equation names is added to them. Every structure has that same count, which stay whole on the slab but are arranged anew, and its energy is taken against the layer alone, as its own search arranged it, which needn't be the lowest way. What is added can squeeze the spectators into the rest of a small cell, which can cost more than on a wide face at this coverage. Only a metal atom that is added, bare or in a complex, may bond to spectators, and not if one of its ligands is their like. Any other bond to one counts as another species, and so as another step. Whether such a layer would form, or last at a process's temperature, isn't tested here.", "the_layer_alone_in_rev-vdW-DF2": {"copies_by_their_bonds": {"C to 1 Ni (×3)": 3}}, "known_errors": ["Against 9 binding energies of H, O and small molecules on Ru, Rh and Ir, derived from measurements, the mean absolute error was 0.33 eV (29% of the mean size) in rev-vdW-DF2, 0.49 (43%) in r²SCAN+rVV10, 0.33 (29%) in optB88-vdW and 0.29 (25%) in RPBE. In rev-vdW-DF2, all of them were too strong. RPBE's error is mostly that of NH₃ and two alkanes, which it binds too weakly or not at all. In rev-vdW-DF2, 7 differences between them of over 0.2 eV (0.61 on average) were 25% off, and 100% had the right sign. So rev-vdW-DF2 missed our pass mark (0.2 eV and 25%, with differences under 50% off and 85% right in sign). Trends between faces are barely tested. No measured case had a halogen, a precursor or a large ligand, or was on Mo or a compound.", "That check is of clean faces. Among spectators only two values were checked, water's binding among O on Ru and CO's barrier to burning among O on Rh (with 0.44 of a layer, against the measured 0.5), and the mean absolute error was 0.18 eV (20% of the mean size) in rev-vdW-DF2, 0.33 (37%) in r²SCAN+rVV10, 0.18 (21%) in optB88-vdW and 0.27 (30%) in RPBE. These are too few for a pass.", "A lower arrangement may exist. A fragment that is no step's reactant has seldom had such a start.", "Of 161 random states and tops on covered faces, a search twice as long from another seed found one lower by over 0.1 eV for 29 (18%), by 1.12 eV at most, and only a higher one for 25. It found one for 1 of the 2 that had none.", "In 14 random cases with no spin in the narrower cells, VASP's r²SCAN+rVV10 gave the saddles' heights over their two ends within 0.008 eV of this program's on average (1.0% of their mean size), and 0.04 eV at worst."], "search": "The learned potential PET-MAD relaxed 64 starts, and then 32 changes to the lowest. Some were set aside, as it bonded to a spectator (13 starts); a spectator broke up (1 start); it broke up (1 start). Another learned potential relaxed the lowest again. DFT relaxed 5 of the proposed structures.", "reaction": "CH4(g) + SiH4(g) → SiH2CH3* + 1.5 H2(g)", "its_energy_eV": {"covered": {"rev-vdW-DF2": -0.85, "r²SCAN+rVV10": -1.05, "optB88-vdW": -0.79, "RPBE": 0.21, "range": "1.26 eV, 174% of their mean size (0.26 eV without RPBE)", "signs": "differ, but only by RPBE's"}, "clean": {"rev-vdW-DF2": -1.74, "r²SCAN+rVV10": -2.05, "optB88-vdW": -1.53, "RPBE": -0.94}}, "rise_from_the_clean_face_eV": {"rev-vdW-DF2": 0.9, "r²SCAN+rVV10": 0.99, "optB88-vdW": 0.73, "RPBE": 1.15, "range": "0.42 eV, 45% of their mean size (0.26 eV without RPBE)", "signs": "agree"}, "in_rev-vdW-DF2": {"bonded": "Si to 2 Ni; H to 1 Ni", "bonded_on_the_clean_face": "Si to 3 Ni; H to 1 Ni (×2)", "bonds_to_the_slab_Å": {"Si5–Ni(s)": [2.25, 2.33], "H6–Ni(s)": [1.62]}, "own_bonds_Å": {"C1–H2": 1.1, "C1–H3": 1.1, "C1–H4": 1.1, "C1–Si5": 1.89, "Si5–H6": 1.69, "Si5–H7": 1.5}, "bader_charge_e": 0.12, "bader_charges_e": {"C1": -0.69, "H2": 0.01, "H3": 0.01, "H4": 0.01, "Si5": 1.97, "H6": -0.53, "H7": -0.66}, "work_function_eV": {"the_layer_alone": 4.24, "with_it": 4.16}, "wavenumbers_cm-1": "96 123 158 197 244 293 502 639 673 720 745 891 1152 1215 1395 1410 1480 2097 2935 3002 3055", "to_the_nearest_spectators_Å": ["H2–H(l) 2.03", "H2–C(l) 2.68", "H4–H(l) 2.94"], "structure_Å": "C1 0.00 0.00 2.70; H2 0.62 -0.83 2.35; H3 -0.44 -0.28 3.67; H4 0.64 0.88 2.86; Si5 -1.35 0.46 1.47; H6 -2.45 -0.81 1.61; H7 -2.11 1.56 2.15; Ni(s) -0.77 0.85 -0.67; Ni(s) -2.48 -0.95 0.00; H(l) 2.51 -0.47 1.71; C(l) -0.09 -3.39 2.00; H(l) 2.10 3.41 2.53"}, "run_times": ["a search for a fragment's layers with the learned potential PET-MAD (152 atoms): 7,235 s on 16 vCPUs (AMD EPYC).", "anneals by molecular dynamics, and relaxations with a learned potential, and not DFT (96 atoms): 108 s on one shared H100.", "relaxations with a learned potential, and not DFT, 2 runs (96 to 103 atoms): 2 to 3 s each on one shared H100.", "rev-vdW-DF2 relaxation of a slab in our DFT code, 10 runs (96 to 103 atoms): 92 to 473 s each on 16 vCPUs (AMD EPYC, Intel Xeon).", "rev-vdW-DF2 single point on a slab in our DFT code, with a search for lower electronic states, 3 runs (96 to 103 atoms): 38 to 431 s each on 16 vCPUs (AMD EPYC).", "a search for a fragment's poses with the learned potential PET-MAD (79 atoms): 317 s on 16 vCPUs (Intel Xeon).", "a search for a fragment's poses among spectators with the learned potential PET-MAD (103 atoms): 387 s on 16 vCPUs (AMD EPYC).", "r²SCAN+rVV10 single point on a slab in our DFT code, with a search for lower electronic states, 2 runs (96 to 103 atoms): 150 to 183 s each on 16 vCPUs (AMD EPYC).", "optB88-vdW single point on a slab in our DFT code, with a search for lower electronic states, 2 runs (96 to 103 atoms): 49 to 65 s each on 16 vCPUs (AMD EPYC).", "RPBE single point on a slab in our DFT code, with a search for lower electronic states, 2 runs (96 to 103 atoms): 63 to 70 s each on 16 vCPUs (AMD EPYC, Intel Xeon).", "rev-vdW-DF2 force constants of an adsorbate by finite differences in our DFT code, 2 runs (103 atoms): 403 to 584 s each on 16 vCPUs (AMD EPYC)."]}